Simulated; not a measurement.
{"formula": "La2OTe2", "space_group": "Ibam", "property": "band gap under pressure", "method": {"name": "r²SCAN+rVV10, from cells of slightly less and more volume with the shape and atoms relaxed, at 0 K", "program": "dft", "known_error": "In our tests of r²SCAN on nine mostly stiff crystals without moments, the gap's dE/d ln V was on average 1.0 eV from the measured one and its dE/dP 7 meV per GPa, though a soft crystal's error per GPa can be many times that."}, "notes": ["The slopes leave out spin–orbit coupling, which can change them.", "The remaining notes are on the crystal's structure and ground state.", "Without spin–orbit coupling, a narrow gap in r²SCAN+rVV10 of a compound of Sb, Te, Hg or Tl can be too wide as well as too narrow.", "With spin–orbit coupling a gap in r²SCAN+rVV10 is usually too narrow, so it needn't be nearer the real one than the gap without."], "values": {"gap_slope_with_pressure_meV_per_GPa": -50.3, "gap_slope_with_log_volume_eV": 3.17, "least_direct_gap_slope_with_log_volume_eV": 3.11, "hydrostatic_bulk_modulus_GPa": 63.1}, "structure": {"cell": {"a": 6.837, "b": 12.998, "c": 6.313}, "sites": [["La", "8j", 0.1872, 0.0998, 0], ["O", "4a", 0, 0, 0.25], ["Te", "8j", 0.1719, 0.3521, 0]], "relaxed_in": "r²SCAN+rVV10", "starting_structure": "a calculated one from the Alexandria database"}, "ground_state": {"method": "r²SCAN+rVV10", "program": "dft", "energy_above_hull_meV_per_atom": 45, "band_gap_eV": 0.54, "band_gap_with_spin_orbit_eV": 0.34, "magnetic_order": "none"}, "notes_on_the_results": {"notes": ["With 2% less and more volume (steps of 0.02 in ln V), and the shape and atoms relaxed, the pressure changes by +1.32 and −1.20 GPa, which is a bulk modulus of 63.1 GPa. Each 1% of volume changes a by 0.51%, b by 0.24% and c by 0.25%.", "The r²SCAN+rVV10 gap changes by −64 meV when squeezed and by +62 meV when stretched, so dE/d ln V is 3.17 eV and dE/dP is −50.3 meV per GPa.", "The least direct gap changes by −63 meV when squeezed and by +61 meV when stretched, so its dE/d ln V is 3.11 eV and its dE/dP is −49.3 meV per GPa."]}, "run_times": {"this_property": ["r²SCAN+rVV10 relaxation in a fixed cell, 6 runs (10 atoms, 128 k-points): from 10 s (1 step) to 18 s (3 steps) on 16 vCPUs (AMD EPYC), summing to 86 s.", "r²SCAN+rVV10 single point with band energies, 2 runs (10 atoms, 75 k-points, bands at 46 k-points): 9 to 11 s each on 16 vCPUs (AMD EPYC).", "r²SCAN+rVV10 single point with band energies (10 atoms, 75 k-points, bands at 37 k-points): 20 s on 4 vCPUs (AMD EPYC).", "Together these used 30 vCPU-minutes."]}}